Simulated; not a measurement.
{"formula": "LiPdCl4", "space_group": "P-1", "property": "effective masses", "method": {"name": "r²SCAN+rVV10 without spin–orbit coupling or phonons, as the bare bands' conductivity masses, averaged over each edge's carriers at 300 K", "program": "The DFT code and BoltzTraP2 26.3.1"}, "notes": ["A carrier's mass is the harmonic mean over directions.", "The distance to the next band is the least at one k-point, among the states within 0.1 eV of the edge.", "The moments are held in their order, which a real crystal may have lost at 300 K. Another order, even of nearly the same energy, can halve or double a heavy mass.", "The magnetic cell is 4 times as large as the crystal's primitive cell. That folds the bands, so the next band can be the same one, brought from another wavevector.", "The remaining notes are on the crystal's structure and ground state.", "Without a U, the gap in r²SCAN+rVV10 of a compound with moments on an open d shell can be several times too narrow.", "r²SCAN+rVV10 can choose the wrong magnetic order, or give one to a crystal that really has none."], "caution": "Some of these results are doubtful; see the notes after them.", "values": {"electron_mass_mₑ": 3.3, "electron_masses_by_direction_mₑ": {"at 7° from [1−10]": 1.7, "at 25° from [110]": 3.7, "at 7° from the normal to the ab plane": 18}, "electron_mass_within_layers_mₑ": 2.3, "electron_density_of_states_mass_mₑ": 5.8, "effective_density_of_conduction_states_at_300_K_per_cm3": 3.5e+20, "distance_to_the_next_conduction_band_of_its_spin_eV": 0.0, "hole_mass_mₑ": 9.8, "hole_masses_by_direction_mₑ": {"at 6° from the normal to the bc plane": 4.9, "at 17° from [01−1]": 13, "at 19° from [011]": 44}, "hole_mass_within_layers_mₑ": 7.8, "hole_density_of_states_mass_mₑ": 12, "effective_density_of_valence_states_at_300_K_per_cm3": 1e+21, "distance_to_the_next_valence_band_of_its_spin_eV": 0.01}, "structure": {"cell": {"a": 3.619, "b": 6.125, "c": 5.963, "alpha": 101.05, "beta": 104.42, "gamma": 91.13}, "sites": [["Li", "1a", 0, 0, 0], ["Pd", "1e", 0.5, 0.5, 0], ["Cl", "2i", 0.1375, 0.387, 0.2424], ["Cl", "2i", 0.3982, 0.1435, 0.7648]], "relaxed_in": "r²SCAN+rVV10", "starting_structure": "a calculated one from the Alexandria database"}, "ground_state": {"method": "r²SCAN+rVV10", "program": "dft", "energy_above_hull_meV_per_atom": 20, "magnetic_order": "antiferromagnetic"}, "notes_on_the_results": {"notes": ["The gap of these bands, 0.88 eV, is well under HSE06's, 1.93, so their edges may be other states than the real ones, or have other shapes."], "on_the_method": {"known_error": "We have no test on magnets or on bands as narrow as its electrons' and holes', whose masses depend strongly on the functional, and whose real carriers often hop as small polarons."}}, "run_times": {"this_property": ["r²SCAN+rVV10 single point with band energies, 6 runs (24 atoms, 96 k-points, spin-polarised): from 17 s (bands at 1 k-point) to 2.0 min (bands at 320 k-points) on 16 vCPUs (AMD EPYC), summing to 7.1 min.", "BoltzTraP2, band interpolation and Boltzmann transport (24 atoms, 18 bands, 586 irreducible k-points): 9 s on 4 vCPUs (Intel Xeon).", "Together these used 1.9 vCPU-hours."]}}